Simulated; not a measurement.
{"formula": "Ba6Lu2W3O18", "space_group": "R-3m", "property": "spin–orbit splittings at the band edges", "method": {"name": "r²SCAN with spin–orbit coupling", "program": "dft", "known_error": "In our tests on 11 semiconductors with no atom heavier than tellurium, r²SCAN's split-off energies were typically 5% under the measured ones (in Carrier and Wei, arXiv:cond-mat/0403409), while its gaps are usually too narrow, and its spin splittings have had only one test against measurement (Sakano et al., arXiv:1205.3005)."}, "notes": ["The bands, and so the gap, were made self-consistent with spin–orbit coupling, with no atom moved.", "The crystal has an inversion, which with time reversal keeps every level twofold, so no band's spins are split.", "r²SCAN puts lutetium's filled 4f level too high, so it may form the valence top here or mix into it, where a real crystal's doesn't.", "Coordinates of k are in the reciprocal axes of the conventional cell.", "The remaining notes are on the crystal's structure and ground state.", "In a wide-gap oxide of Ti, V, Nb, Ta, Mo or W, the gap in r²SCAN is typically 0 to 15% below the measured edge of absorption, by our tests.", "With spin–orbit coupling a gap in r²SCAN is usually too narrow, so it needn't be nearer the real one than the gap without."], "caution": "Some of these results are doubtful; see the notes after them.", "structure": {"cell": {"a": 5.856, "c": 42.671}, "sites": [["Ba", "6c", 0, 0, 0.0876], ["Ba", "6c", 0, 0, 0.1875], ["Ba", "6c", 0, 0, 0.3636], ["Lu", "6c", 0, 0, 0.2753], ["W", "3a", 0, 0, 0], ["W", "6c", 0, 0, 0.4486], ["O", "18h", 0.155, 0.845, 0.418], ["O", "18h", 0.1559, 0.8441, 0.9742], ["O", "18h", 0.1582, 0.8418, 0.5304]], "relaxed_in": "r²SCAN", "starting_structure": "a calculated one from the Materials Project"}, "values": {"r²SCAN_gap_without_the_coupling_eV": 3.08, "r²SCAN_gap_with_the_coupling_eV": 2.95, "valence_top_at": "Γ", "conduction_bottom_at": "zone-boundary point k = (0, 0, 1.5)", "valence_spin_splitting_meV": 0, "valence_spin_splitting_coefficient_α_eV_Å": 0, "conduction_spin_splitting_meV": 0, "conduction_spin_splitting_coefficient_α_eV_Å": 0}, "ground_state": {"method": "r²SCAN", "program": "dft", "energy_above_hull_meV_per_atom": 0, "magnetic_order": "none"}, "notes_on_the_results": {"notes": ["Without the coupling, the valence edge at Γ has three levels within 41 meV. With it, the second pair of levels there lies 5.8 meV lower than the first, and the third 88 meV lower. The closest fit to one threefold level has a split-off energy of 76 meV. That doesn't count as a value, since without the coupling another level lies only 63 meV beyond them, and may be among those pairs.", "Without the coupling, the conduction edge isn't a threefold level that lies clear of the other bands, so it gets no split-off energy."]}, "run_times": {"this_property": ["r²SCAN+SOC single point with band energies (29 atoms, 25 k-points, with a search for the band edges over many further k-points): 44 s on 16 vCPUs (AMD EPYC)."]}}